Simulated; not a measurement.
{"formula": "Fr2NiPo2", "space_group": "Immm", "property": "band gap", "method": {"name": "HSE06, without phonons or spin–orbit coupling, but for the values that name the coupling", "program": "dft", "known_error": "In our tests on eight compounds of Cr, Fe, Co or Ni without moments, HSE06's gap was always wider than the measured one, by 0.5 to 2.3 eV, about as much as it lay above plain r²SCAN's."}, "notes": ["HSE06's band edges were sought on its k-mesh, at points where the ground state's bands lie at or near their edges, and where its own levels pointed to a narrower gap. So a place that symmetry doesn't fix is usually taken from those bands, and is only rough.", "The change that spin–orbit coupling makes to the gap is from HSE06 made self-consistent with it.", "Coordinates of k are in the reciprocal axes of the conventional cell.", "The remaining notes are on the crystal's structure and ground state.", "Nearly all the compounds of Fr and Po from which the hull is built are copies of like elements' compounds, so a missing competing phase is likelier than usual.", "The ground state's two gaps alone don't show whether spin–orbit coupling has inverted the bands."], "values": {"band_gap_eV": 1.16, "gap_type": "indirect", "valence_top_at": "Γ", "conduction_bottom_at": "near k = (0.26, 0.51, 0)", "least_direct_gap_eV": 1.46, "least_direct_gap_at": "Γ", "band_gap_with_spin_orbit_eV": 0.56, "least_direct_gap_with_spin_orbit_eV": 0.83}, "structure": {"cell": {"a": 4.008, "b": 8.609, "c": 11.66}, "sites": [["Fr", "4i", 0, 0, 0.3026], ["Ni", "2b", 0, 0.5, 0.5], ["Po", "4g", 0, 0.2, 0]], "relaxed_in": "r²SCAN+rVV10", "starting_structure": "a guess, made by putting other elements into a structure that learned potentials had estimated from like compounds, and scaling its cell"}, "ground_state": {"method": "r²SCAN+rVV10", "program": "dft", "energy_above_hull_meV_per_atom": 139, "band_gap_eV": 0.46, "band_gap_with_spin_orbit_eV": 0.27, "magnetic_order": "none"}, "run_times": {"this_property": ["HSE06 single point with band energies (5 atoms, 135 k-points, bands at 8 k-points): 33 s on 32 vCPUs (Intel Xeon).", "HSE06 single point with band energies (5 atoms, 60 k-points, bands at 6 k-points): 35 s on 16 vCPUs (Intel Xeon).", "HSE06+SOC single point with band energies, 2 runs (5 atoms, 60 k-points): 57 min (bands at 2 k-points) and 64 min (bands at 5 k-points) on 32 vCPUs (Intel Xeon).", "Together these used 65 vCPU-hours."]}}